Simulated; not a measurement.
{"material": "amorphous Ti₀.₉Sn₀.₁O₁.₇₁N₀.₁₉ on GaN", "family": "amorphous insulators on GaN and silicon carbide", "design": {"channel": "GaN", "host": "Ti", "guest": "Sn", "share": 0.1, "nitrogen": 0.1}, "what": "one periodic stack of amorphous Ti₀.₉Sn₀.₁O₁.₇₁N₀.₁₉ and GaN(0001), with two interfaces", "formula": "Ga120Sn4Ti35H18N128O75", "method": "Quenched from the melt with the learned potential PET-MAD, and partly relaxed in r²SCAN with the channel's inner planes held. The barriers use this stack's line-up, HSE06 edges for the channel, and dielectric-dependent PBE0 edges for the vibrating glass. The channel is two mirrored halves, whose backs are capped with hydrogen and face each other across a gap.", "check_against_measurements": {"summary": "Barriers for holes were compared with 18 photoemission values from three groups, mostly of simple oxides on GaN. A change of insulator within one group's values was 0.63 eV off, against 1.03 eV for predicting no change, but among the metal oxides alone it was hardly better than predicting no change. Barriers for electrons failed the same check (1.6 eV off, no better than no change), and oxynitrides, the interface's own dipole and the other properties are unchecked.", "properties": {"barrier for holes": {"bar": "missed, with an error in a change of 0.63 eV, where 0.5 was allowed and predicting no change gives 1.03", "least_change_taken_as_resolved": "0.65 eV"}}, "failed": {"barrier for electrons": "an error in a change of 1.63 eV, against a bar of 0.50 and 1.60 for predicting no change"}}, "known_limit": "Against 12 measured cases on GaN and SiC, ten of this method's conduction edges were within about 0.8 eV, as often high as low. MgO's was about 3 eV too low, and that of an oxide of Al and Ti 1.5 eV too high. So a change in the barrier for electrons between insulators was no better than predicting none.", "caveats": ["By our own rule, a cell is partly crystallised if its cations' strongest Bragg peak is over half a perfect crystal's. Glassy ones have 0.15 to 0.4 of it, and some lie between.", "The hybrid's gaps of these glasses can miss those of real films by about 2 eV either way. Silica's is 9.9 eV against a measured 8.9 (Afanas'ev and Stesmans, 2000), and MgO's barriers on GaN are 2.3 eV for holes and 0.1 for electrons, against a measured 1.2 and 2.8 (Supardan and colleagues, 2019)."], "against_photoemission": "This very pair wasn't compared. In the check's TiO₂ on GaN, the insulator's conduction edge over the channel's valence edge is 0.53 eV above one group's measured value, and the barrier for holes is 0.34 eV above one group's measured value. Nitrogen moves the valence edge, and this design may miss by another amount.", "quench_ps": 14.1, "partly_crystallised": false, "strongest_bragg_peak_of_the_cations": 0.278, "barriers_ev": {"electrons": 0.263, "holes": 0.378}, "r2scan_gap_at_one_k_point_ev": 1.148, "largest_force_left_ev_angstrom": 0.468, "structure_from_learned_potential": {"lattice_angstrom": [[9.567, 5.524, 0.0], [-9.567, 5.524, 0.0], [0.0, 0.0, 45.988]], "sites_fractional": [["Ga", 0.9979, 0.5035, 0.6105], ["Ga", 0.1614, 0.8348, 0.6094], ["Ga", 0.0, 0.0048, 0.6089], ["Ga", 0.1657, 0.3387, 0.6079], ["Ga", 0.3281, 0.6699, 0.6088], ["Ga", 0.3321, 0.1761, 0.6103], ["Ga", 0.4955, 0.505, 0.6096], ["Ga", 0.6636, 0.8354, 0.6095], ["Ga", 0.4997, 0.0046, 0.6094], ["Ga", 0.66, 0.3392, 0.6119], ["Ga", 0.8304, 0.6701, 0.6085], ["Ga", 0.8322, 0.1734, 0.6098], ["N", 0.162, 0.6697, 0.5952], ["N", 0.3311, 0.005, 0.5978], ["N", 0.1648, 0.1709, 0.5951], ["N", 0.331, 0.5052, 0.5948], ["N", 0.4974, 0.836, 0.5959], ["N", 0.4975, 0.3394, 0.5953], ["N", 0.6634, 0.6704, 0.5955], ["N", 0.8311, 0.0042, 0.5966], ["N", 0.6654, 0.1747, 0.5965], ["N", 0.8299, 0.5018, 0.597], ["N", 0.9971, 0.8368, 0.5953], ["N", 0.9969, 0.3371, 0.5956], ["Ga", 0.1658, 0.6666, 0.5533], ["Ga", 0.333, 0.0008, 0.5542], ["Ga", 0.1669, 0.1672, 0.5532], ["Ga", 0.3335, 0.5006, 0.5531], ["Ga", 0.4997, 0.8333, 0.5535], ["Ga", 0.5, 0.3342, 0.5536], ["Ga", 0.6659, 0.6669, 0.5534], ["Ga", 0.8332, 0.0006, 0.5538], ["Ga", 0.6668, 0.1685, 0.554], ["Ga", 0.8327, 0.4995, 0.5542], ["Ga", 0.9998, 0.8337, 0.5532], ["Ga", 0.9995, 0.3339, 0.5534], ["N", 0.0, 0.5, 0.5397], ["N", 0.1667, 0.8333, 0.5397], ["N", 0.0, 0.0, 0.5397], ["N", 0.1667, 0.3333, 0.5397], ["N", 0.3333, 0.6667, 0.5397], ["N", 0.3333, 0.1667, 0.5397], ["N", 0.5, 0.5, 0.5397], ["N", 0.6667, 0.8333, 0.5397], ["N", 0.5, 0.0, 0.5397], ["N", 0.6667, 0.3333, 0.5397], ["N", 0.8333, 0.6667, 0.5397], ["N", 0.8333, 0.1667, 0.5397], ["Ga", 0.0, 0.5, 0.4972], ["Ga", 0.1667, 0.8333, 0.4972], ["Ga", 0.0, 0.0, 0.4972], ["Ga", 0.1667, 0.3333, 0.4972], ["Ga", 0.3333, 0.6667, 0.4972], ["Ga", 0.3333, 0.1667, 0.4972], ["Ga", 0.5, 0.5, 0.4972], ["Ga", 0.6667, 0.8333, 0.4972], ["Ga", 0.5, 0.0, 0.4972], ["Ga", 0.6667, 0.3333, 0.4972], ["Ga", 0.8333, 0.6667, 0.4972], ["Ga", 0.8333, 0.1667, 0.4972], ["N", 0.1667, 0.6667, 0.4832], ["N", 0.3333, 1.0, 0.4832], ["N", 0.1667, 0.1667, 0.4832], ["N", 0.3333, 0.5, 0.4832], ["N", 0.5, 0.8333, 0.4832], ["N", 0.5, 0.3333, 0.4832], ["N", 0.6667, 0.6667, 0.4832], ["N", 0.8333, 1.0, 0.4832], ["N", 0.6667, 0.1667, 0.4832], ["N", 0.8333, 0.5, 0.4832], ["N", 0.0, 0.8333, 0.4832], ["N", 1.0, 0.3333, 0.4832], ["Ga", 0.1667, 0.6667, 0.4407], ["Ga", 0.3333, 1.0, 0.4407], ["Ga", 0.1667, 0.1667, 0.4407], ["Ga", 0.3333, 0.5, 0.4407], ["Ga", 0.5, 0.8333, 0.4407], ["Ga", 0.5, 0.3333, 0.4407], ["Ga", 0.6667, 0.6667, 0.4407], ["Ga", 0.8333, 1.0, 0.4407], ["Ga", 0.6667, 0.1667, 0.4407], ["Ga", 0.8333, 0.5, 0.4407], ["Ga", 0.0, 0.8333, 0.4407], ["Ga", 1.0, 0.3333, 0.4407], ["N", 0.0, 0.5, 0.4268], ["N", 0.1667, 0.8333, 0.4268], ["N", 0.0, 0.0, 0.4268], ["N", 0.1667, 0.3333, 0.4268], ["N", 0.3333, 0.6667, 0.4268], ["N", 0.3333, 0.1667, 0.4268], ["N", 0.5, 0.5, 0.4268], ["N", 0.6667, 0.8333, 0.4268], ["N", 0.5, 0.0, 0.4268], ["N", 0.6667, 0.3333, 0.4268], ["N", 0.8333, 0.6667, 0.4268], ["N", 0.8333, 0.1667, 0.4268], ["Ga", 0.0, 0.5, 0.3842], ["Ga", 0.1667, 0.8333, 0.3842], ["Ga", 0.0, 0.0, 0.3842], ["Ga", 0.1667, 0.3333, 0.3842], ["Ga", 0.3333, 0.6667, 0.3842], ["Ga", 0.3333, 0.1667, 0.3842], ["Ga", 0.5, 0.5, 0.3842], ["Ga", 0.6667, 0.8333, 0.3842], ["Ga", 0.5, 0.0, 0.3842], ["Ga", 0.6667, 0.3333, 0.3842], ["Ga", 0.8333, 0.6667, 0.3842], ["Ga", 0.8333, 0.1667, 0.3842], ["N", 0.1667, 0.6667, 0.3703], ["N", 0.3333, 1.0, 0.3703], ["N", 0.1667, 0.1667, 0.3703], ["N", 0.3333, 0.5, 0.3703], ["N", 0.5, 0.8333, 0.3703], ["N", 0.5, 0.3333, 0.3703], ["N", 0.6667, 0.6667, 0.3703], ["N", 0.8333, 1.0, 0.3703], ["N", 0.6667, 0.1667, 0.3703], ["N", 0.8333, 0.5, 0.3703], ["N", 0.0, 0.8333, 0.3703], ["N", 1.0, 0.3333, 0.3703], ["H", 0.3333, 1.0, 0.3481], ["H", 0.1667, 0.1667, 0.3481], ["H", 0.3333, 0.5, 0.3481], ["H", 0.5, 0.8333, 0.3481], ["H", 0.6667, 0.6667, 0.3481], ["H", 0.6667, 0.1667, 0.3481], ["H", 0.8333, 0.5, 0.3481], ["H", 0.0, 0.8333, 0.3481], ["H", 1.0, 0.3333, 0.3481], ["Ga", 0.9922, 0.5008, 0.9999], ["Ga", 0.1652, 0.8296, 0.9999], ["Ga", 0.998, 0.9932, 0.0016], ["Ga", 0.1647, 0.3331, 0.9985], ["Ga", 0.3324, 0.6678, 0.001], ["Ga", 0.3289, 0.1639, 0.9981], ["Ga", 0.5021, 0.5027, 0.0069], ["Ga", 0.6714, 0.8403, 0.9964], ["Ga", 0.4998, 0.9991, 0.0009], ["Ga", 0.6672, 0.3304, 0.0008], ["Ga", 0.8249, 0.6586, 0.9987], ["Ga", 0.8403, 0.1693, 0.9994], ["N", 0.1657, 0.6663, 0.0147], ["N", 0.3317, 0.0014, 0.0138], ["N", 0.1644, 0.1659, 0.0134], ["N", 0.333, 0.5, 0.0141], ["N", 0.5031, 0.8327, 0.0137], ["N", 0.4958, 0.3308, 0.0135], ["N", 0.6661, 0.6728, 0.0141], ["N", 0.8348, 0.0002, 0.0144], ["N", 0.6693, 0.1644, 0.0134], ["N", 0.8254, 0.4977, 0.0155], ["N", 0.9952, 0.8234, 0.0135], ["N", 0.0024, 0.3365, 0.0143], ["Ga", 0.166, 0.6666, 0.0565], ["Ga", 0.3328, 0.0002, 0.0561], ["Ga", 0.1665, 0.167, 0.0559], ["Ga", 0.3315, 0.4998, 0.057], ["Ga", 0.5014, 0.8332, 0.0559], ["Ga", 0.4992, 0.3312, 0.0568], ["Ga", 0.6689, 0.6701, 0.0567], ["Ga", 0.833, 0.0, 0.0562], ["Ga", 0.6678, 0.1662, 0.0561], ["Ga", 0.833, 0.5002, 0.0568], ["Ga", 0.9994, 0.8313, 0.0561], ["Ga", 0.0003, 0.3338, 0.0561], ["N", 0.0, 0.5, 0.0704], ["N", 0.1667, 0.8333, 0.0704], ["N", 0.0, 0.0, 0.0704], ["N", 0.1667, 0.3333, 0.0704], ["N", 0.3333, 0.6667, 0.0704], ["N", 0.3333, 0.1667, 0.0704], ["N", 0.5, 0.5, 0.0704], ["N", 0.6667, 0.8333, 0.0704], ["N", 0.5, 0.0, 0.0704], ["N", 0.6667, 0.3333, 0.0704], ["N", 0.8333, 0.6667, 0.0704], ["N", 0.8333, 0.1667, 0.0704], ["Ga", 0.0, 0.5, 0.1129], ["Ga", 0.1667, 0.8333, 0.1129], ["Ga", 0.0, 0.0, 0.1129], ["Ga", 0.1667, 0.3333, 0.1129], ["Ga", 0.3333, 0.6667, 0.1129], ["Ga", 0.3333, 0.1667, 0.1129], ["Ga", 0.5, 0.5, 0.1129], ["Ga", 0.6667, 0.8333, 0.1129], ["Ga", 0.5, 0.0, 0.1129], ["Ga", 0.6667, 0.3333, 0.1129], ["Ga", 0.8333, 0.6667, 0.1129], ["Ga", 0.8333, 0.1667, 0.1129], ["N", 0.1667, 0.6667, 0.1269], ["N", 0.3333, 1.0, 0.1269], ["N", 0.1667, 0.1667, 0.1269], ["N", 0.3333, 0.5, 0.1269], ["N", 0.5, 0.8333, 0.1269], ["N", 0.5, 0.3333, 0.1269], ["N", 0.6667, 0.6667, 0.1269], ["N", 0.8333, 1.0, 0.1269], ["N", 0.6667, 0.1667, 0.1269], ["N", 0.8333, 0.5, 0.1269], ["N", 0.0, 0.8333, 0.1269], ["N", 1.0, 0.3333, 0.1269], ["Ga", 0.1667, 0.6667, 0.1694], ["Ga", 0.3333, 1.0, 0.1694], ["Ga", 0.1667, 0.1667, 0.1694], ["Ga", 0.3333, 0.5, 0.1694], ["Ga", 0.5, 0.8333, 0.1694], ["Ga", 0.5, 0.3333, 0.1694], ["Ga", 0.6667, 0.6667, 0.1694], ["Ga", 0.8333, 1.0, 0.1694], ["Ga", 0.6667, 0.1667, 0.1694], ["Ga", 0.8333, 0.5, 0.1694], ["Ga", 0.0, 0.8333, 0.1694], ["Ga", 1.0, 0.3333, 0.1694], ["N", 0.0, 0.5, 0.1833], ["N", 0.1667, 0.8333, 0.1833], ["N", 0.0, 0.0, 0.1833], ["N", 0.1667, 0.3333, 0.1833], ["N", 0.3333, 0.6667, 0.1833], ["N", 0.3333, 0.1667, 0.1833], ["N", 0.5, 0.5, 0.1833], ["N", 0.6667, 0.8333, 0.1833], ["N", 0.5, 0.0, 0.1833], ["N", 0.6667, 0.3333, 0.1833], ["N", 0.8333, 0.6667, 0.1833], ["N", 0.8333, 0.1667, 0.1833], ["Ga", 0.0, 0.5, 0.2259], ["Ga", 0.1667, 0.8333, 0.2259], ["Ga", 0.0, 0.0, 0.2259], ["Ga", 0.1667, 0.3333, 0.2259], ["Ga", 0.3333, 0.6667, 0.2259], ["Ga", 0.3333, 0.1667, 0.2259], ["Ga", 0.5, 0.5, 0.2259], ["Ga", 0.6667, 0.8333, 0.2259], ["Ga", 0.5, 0.0, 0.2259], ["Ga", 0.6667, 0.3333, 0.2259], ["Ga", 0.8333, 0.6667, 0.2259], ["Ga", 0.8333, 0.1667, 0.2259], ["N", 0.1667, 0.6667, 0.2398], ["N", 0.3333, 1.0, 0.2398], ["N", 0.1667, 0.1667, 0.2398], ["N", 0.3333, 0.5, 0.2398], ["N", 0.5, 0.8333, 0.2398], ["N", 0.5, 0.3333, 0.2398], ["N", 0.6667, 0.6667, 0.2398], ["N", 0.8333, 1.0, 0.2398], ["N", 0.6667, 0.1667, 0.2398], ["N", 0.8333, 0.5, 0.2398], ["N", 0.0, 0.8333, 0.2398], ["N", 1.0, 0.3333, 0.2398], ["H", 0.3333, 1.0, 0.262], ["H", 0.1667, 0.1667, 0.262], ["H", 0.3333, 0.5, 0.262], ["H", 0.5, 0.8333, 0.262], ["H", 0.6667, 0.6667, 0.262], ["H", 0.6667, 0.1667, 0.262], ["H", 0.8333, 0.5, 0.262], ["H", 0.0, 0.8333, 0.262], ["H", 1.0, 0.3333, 0.262], ["Ti", 0.2556, 0.998, 0.8348], ["N", 0.3314, 0.4946, 0.7551], ["O", 0.2325, 0.1786, 0.7525], ["Ti", 0.442, 0.8163, 0.7164], ["Ti", 0.3814, 0.9337, 0.7769], ["Ti", 0.1886, 0.5082, 0.8765], ["O", 0.986, 0.9536, 0.9618], ["O", 0.6132, 0.5384, 0.6968], ["O", 0.0991, 0.3564, 0.847], ["O", 0.8336, 0.1751, 0.651], ["Ti", 0.477, 0.7838, 0.8333], ["N", 0.0685, 0.5521, 0.7389], ["O", 0.4685, 0.9678, 0.9619], ["O", 0.632, 0.7358, 0.7509], ["O", 0.3428, 0.6357, 0.8583], ["O", 0.1844, 0.844, 0.9588], ["O", 0.0664, 0.8702, 0.8103], ["Ti", 0.0677, 0.9827, 0.7789], ["O", 0.6196, 0.3495, 0.6506], ["N", 0.1896, 0.3612, 0.9573], ["Ti", 0.0526, 0.7138, 0.7388], ["Ti", 0.1657, 0.1824, 0.6739], ["O", 0.8478, 0.8292, 0.6935], ["Ti", 0.6429, 0.8421, 0.9197], ["O", 0.0258, 0.7931, 0.9053], ["O", 0.313, 0.0357, 0.7965], ["Sn", 0.1387, 0.9646, 0.9335], ["Ti", 0.801, 0.313, 0.8964], ["O", 0.8287, 0.2443, 0.8122], ["N", 0.1076, 0.554, 0.8041], ["Ti", 0.2223, 0.3237, 0.7706], ["O", 0.672, 0.8467, 0.6511], ["O", 0.8223, 0.1425, 0.7536], ["Sn", 0.0894, 0.463, 0.9417], ["O", 0.1282, 0.8015, 0.6491], ["Ti", 0.4916, 0.3527, 0.6742], ["O", 0.9835, 0.3539, 0.9044], ["O", 0.775, 0.4525, 0.9073], ["O", 0.4824, 0.8571, 0.9122], ["O", 0.3345, 0.223, 0.649], ["O", 0.159, 0.5022, 0.69], ["Ti", 0.9908, 0.3324, 0.6755], ["Ti", 0.2579, 0.2756, 0.9328], ["O", 0.3941, 0.7707, 0.7541], ["O", 0.5578, 0.9342, 0.8584], ["O", 0.0313, 0.2037, 0.6918], ["O", 0.4539, 0.6611, 0.7001], ["Sn", 0.5056, 0.5511, 0.7318], ["O", 0.5133, 0.6534, 0.8131], ["N", 0.9589, 0.5066, 0.9608], ["O", 0.7045, 0.6192, 0.8015], ["O", 0.3131, 0.6705, 0.961], ["O", 0.8841, 0.9057, 0.7766], ["Ti", 0.4868, 0.9974, 0.887], ["Ti", 0.749, 0.0925, 0.7881], ["O", 0.2981, 0.9215, 0.9059], ["Ti", 0.0223, 0.8725, 0.6765], ["O", 0.8002, 0.9875, 0.9056], ["O", 0.6107, 0.9646, 0.7037], ["O", 0.08, 0.1517, 0.8003], ["Ti", 0.9737, 0.4355, 0.8296], ["Ti", 0.4736, 0.5, 0.8934], ["O", 0.3253, 0.3654, 0.8093], ["O", 0.0353, 0.0149, 0.6485], ["O", 0.1946, 0.6312, 0.9092], ["Ti", 0.2973, 0.0923, 0.7259], ["O", 0.4888, 0.53, 0.6494], ["Ti", 0.6757, 0.4523, 0.9396], ["O", 0.9138, 0.6491, 0.7673], ["Ti", 0.0306, 0.6824, 0.8017], ["Ti", 0.1288, 0.739, 0.8874], ["O", 0.7431, 0.6025, 0.962], ["Ti", 0.1438, 0.6651, 0.6729], ["Ti", 0.921, 0.3428, 0.7439], ["O", 0.5744, 0.0855, 0.7915], ["O", 0.5166, 0.4642, 0.8567], ["Ti", 0.3167, 0.5155, 0.6723], ["O", 0.0252, 0.7148, 0.698], ["O", 0.7725, 0.3146, 0.8576], ["O", 0.7933, 0.3708, 0.7621], ["O", 0.3797, 0.8255, 0.8105], ["N", 0.7091, 0.875, 0.9561], ["O", 0.8836, 0.1706, 0.9602], ["O", 0.3909, 0.0004, 0.74], ["Ti", 0.7022, 0.7034, 0.6728], ["O", 0.5922, 0.3569, 0.8084], ["O", 0.1956, 0.8317, 0.8525], ["Ti", 0.9014, 0.043, 0.9398], ["O", 0.0017, 0.4966, 0.6508], ["O", 0.1845, 0.7656, 0.7718], ["O", 0.6287, 0.1477, 0.9024], ["O", 0.8771, 0.5304, 0.8178], ["O", 0.4469, 0.0947, 0.8516], ["O", 0.0757, 0.3573, 0.7672], ["Ti", 0.3437, 0.8283, 0.9416], ["Ti", 0.1697, 0.2454, 0.8319], ["N", 0.1039, 0.119, 0.9172], ["O", 0.2979, 0.6552, 0.6484], ["O", 0.8826, 0.3268, 0.7048], ["O", 0.3209, 0.367, 0.6917], ["O", 0.2911, 0.7883, 0.6971], ["O", 0.2973, 0.1571, 0.958], ["O", 0.4852, 0.3968, 0.9231], ["O", 0.8193, 0.6899, 0.6482], ["O", 0.1645, 0.3475, 0.648], ["O", 0.4445, 0.2285, 0.705], ["Sn", 0.6221, 0.213, 0.8278], ["O", 0.2811, 0.4229, 0.8982], ["Ti", 0.2056, 0.5849, 0.7658], ["Ti", 0.7275, 0.4782, 0.7782], ["Ti", 0.699, 0.7753, 0.7863], ["O", 0.6734, 0.9134, 0.8047], ["O", 0.6338, 0.3078, 0.9616], ["O", 0.0514, 0.5579, 0.8634], ["O", 0.5369, 0.0058, 0.6484], ["Ti", 0.6745, 0.0087, 0.6673], ["O", 0.2023, 0.118, 0.8495], ["Ti", 0.523, 0.4912, 0.819], ["N", 0.1651, 0.0294, 0.6947], ["O", 0.5953, 0.458, 0.7543], ["O", 0.1075, 0.9147, 0.7465], ["O", 0.5972, 0.6723, 0.9018]]}, "structure_after_r2scan": {"lattice_angstrom": [[9.567, 5.524, 0.0], [-9.567, 5.524, 0.0], [0.0, 0.0, 45.988]], "sites_fractional": [["Ga", 0.9999, 0.5004, 0.61], ["Ga", 0.1651, 0.8329, 0.6095], ["Ga", 0.0035, 0.0024, 0.6094], ["Ga", 0.1673, 0.335, 0.6082], ["Ga", 0.3312, 0.6679, 0.6092], ["Ga", 0.3353, 0.1741, 0.6102], ["Ga", 0.4972, 0.5026, 0.6095], ["Ga", 0.6667, 0.8332, 0.6093], ["Ga", 0.5029, 0.0024, 0.61], ["Ga", 0.6631, 0.3374, 0.6115], ["Ga", 0.834, 0.6686, 0.6083], ["Ga", 0.8349, 0.1707, 0.6097], ["N", 0.1652, 0.6675, 0.5954], ["N", 0.3346, 0.0032, 0.5978], ["N", 0.1677, 0.1683, 0.5951], ["N", 0.3324, 0.503, 0.5952], ["N", 0.5002, 0.834, 0.5961], ["N", 0.5001, 0.338, 0.5953], ["N", 0.6662, 0.6681, 0.5956], ["N", 0.8344, 0.0019, 0.5966], ["N", 0.6679, 0.1723, 0.5967], ["N", 0.8327, 0.5003, 0.5968], ["N", 0.0008, 0.8353, 0.5953], ["N", 0.9992, 0.3346, 0.5955], ["Ga", 0.1663, 0.6664, 0.5534], ["Ga", 0.3335, 0.0007, 0.5543], ["Ga", 0.1671, 0.1669, 0.5533], ["Ga", 0.3335, 0.5005, 0.5533], ["Ga", 0.4999, 0.8332, 0.5536], ["Ga", 0.5002, 0.334, 0.5536], ["Ga", 0.6662, 0.6666, 0.5534], ["Ga", 0.8338, 0.0004, 0.5538], ["Ga", 0.667, 0.1681, 0.5541], ["Ga", 0.833, 0.4994, 0.554], ["Ga", 0.0003, 0.8337, 0.5533], ["Ga", 0.9999, 0.3336, 0.5534], ["N", 0.0, 0.5, 0.5397], ["N", 0.1667, 0.8333, 0.5397], ["N", 0.0, 0.0, 0.5397], ["N", 0.1667, 0.3333, 0.5397], ["N", 0.3333, 0.6667, 0.5397], ["N", 0.3333, 0.1667, 0.5397], ["N", 0.5, 0.5, 0.5397], ["N", 0.6667, 0.8333, 0.5397], ["N", 0.5, 0.0, 0.5397], ["N", 0.6667, 0.3333, 0.5397], ["N", 0.8333, 0.6667, 0.5397], ["N", 0.8333, 0.1667, 0.5397], ["Ga", 0.0, 0.5, 0.4972], ["Ga", 0.1667, 0.8333, 0.4972], ["Ga", 0.0, 0.0, 0.4972], ["Ga", 0.1667, 0.3333, 0.4972], ["Ga", 0.3333, 0.6667, 0.4972], ["Ga", 0.3333, 0.1667, 0.4972], ["Ga", 0.5, 0.5, 0.4972], ["Ga", 0.6667, 0.8333, 0.4972], ["Ga", 0.5, 0.0, 0.4972], ["Ga", 0.6667, 0.3333, 0.4972], ["Ga", 0.8333, 0.6667, 0.4972], ["Ga", 0.8333, 0.1667, 0.4972], ["N", 0.1667, 0.6667, 0.4832], ["N", 0.3333, 1.0, 0.4832], ["N", 0.1667, 0.1667, 0.4832], ["N", 0.3333, 0.5, 0.4832], ["N", 0.5, 0.8333, 0.4832], ["N", 0.5, 0.3333, 0.4832], ["N", 0.6667, 0.6667, 0.4832], ["N", 0.8333, 1.0, 0.4832], ["N", 0.6667, 0.1667, 0.4832], ["N", 0.8333, 0.5, 0.4832], ["N", 0.0, 0.8333, 0.4832], ["N", 1.0, 0.3333, 0.4832], ["Ga", 0.1667, 0.6667, 0.4407], ["Ga", 0.3333, 1.0, 0.4407], ["Ga", 0.1667, 0.1667, 0.4407], ["Ga", 0.3333, 0.5, 0.4407], ["Ga", 0.5, 0.8333, 0.4407], ["Ga", 0.5, 0.3333, 0.4407], ["Ga", 0.6667, 0.6667, 0.4407], ["Ga", 0.8333, 1.0, 0.4407], ["Ga", 0.6667, 0.1667, 0.4407], ["Ga", 0.8333, 0.5, 0.4407], ["Ga", 0.0, 0.8333, 0.4407], ["Ga", 1.0, 0.3333, 0.4407], ["N", 0.0, 0.5, 0.4268], ["N", 0.1667, 0.8333, 0.4268], ["N", 0.0, 0.0, 0.4268], ["N", 0.1667, 0.3333, 0.4268], ["N", 0.3333, 0.6667, 0.4268], ["N", 0.3333, 0.1667, 0.4268], ["N", 0.5, 0.5, 0.4268], ["N", 0.6667, 0.8333, 0.4268], ["N", 0.5, 0.0, 0.4268], ["N", 0.6667, 0.3333, 0.4268], ["N", 0.8333, 0.6667, 0.4268], ["N", 0.8333, 0.1667, 0.4268], ["Ga", 0.0, 0.5, 0.3842], ["Ga", 0.1667, 0.8333, 0.3842], ["Ga", 0.0, 0.0, 0.3842], ["Ga", 0.1667, 0.3333, 0.3842], ["Ga", 0.3333, 0.6667, 0.3842], ["Ga", 0.3333, 0.1667, 0.3842], ["Ga", 0.5, 0.5, 0.3842], ["Ga", 0.6667, 0.8333, 0.3842], ["Ga", 0.5, 0.0, 0.3842], ["Ga", 0.6667, 0.3333, 0.3842], ["Ga", 0.8333, 0.6667, 0.3842], ["Ga", 0.8333, 0.1667, 0.3842], ["N", 0.1667, 0.6667, 0.3703], ["N", 0.3333, 1.0, 0.3703], ["N", 0.1667, 0.1667, 0.3703], ["N", 0.3333, 0.5, 0.3703], ["N", 0.5, 0.8333, 0.3703], ["N", 0.5, 0.3333, 0.3703], ["N", 0.6667, 0.6667, 0.3703], ["N", 0.8333, 1.0, 0.3703], ["N", 0.6667, 0.1667, 0.3703], ["N", 0.8333, 0.5, 0.3703], ["N", 0.0, 0.8333, 0.3703], ["N", 1.0, 0.3333, 0.3703], ["H", 0.3333, 1.0, 0.3481], ["H", 0.1667, 0.1667, 0.3481], ["H", 0.3333, 0.5, 0.3481], ["H", 0.5, 0.8333, 0.3481], ["H", 0.6667, 0.6667, 0.3481], ["H", 0.6667, 0.1667, 0.3481], ["H", 0.8333, 0.5, 0.3481], ["H", 0.0, 0.8333, 0.3481], ["H", 1.0, 0.3333, 0.3481], ["Ga", 0.9902, 0.4992, 0.9995], ["Ga", 0.1656, 0.8294, 0.0003], ["Ga", 0.9986, 0.9909, 0.0012], ["Ga", 0.1646, 0.3309, 0.9988], ["Ga", 0.3312, 0.6659, 0.0012], ["Ga", 0.3292, 0.1627, 0.9978], ["Ga", 0.5017, 0.5006, 0.0065], ["Ga", 0.6709, 0.8374, 0.9962], ["Ga", 0.5005, 0.9981, 0.0021], ["Ga", 0.6666, 0.328, 0.0019], ["Ga", 0.8272, 0.6592, 0.9993], ["Ga", 0.8397, 0.1667, 0.9991], ["N", 0.1636, 0.6641, 0.0146], ["N", 0.3322, 0.0008, 0.0139], ["N", 0.1647, 0.1639, 0.0132], ["N", 0.3328, 0.4985, 0.0141], ["N", 0.5028, 0.8302, 0.0138], ["N", 0.4957, 0.329, 0.0135], ["N", 0.6663, 0.6705, 0.0138], ["N", 0.8349, 0.9978, 0.014], ["N", 0.6704, 0.1627, 0.014], ["N", 0.8257, 0.4965, 0.0158], ["N", 0.9966, 0.8232, 0.014], ["N", 0.0014, 0.3348, 0.0139], ["Ga", 0.1657, 0.6663, 0.0564], ["Ga", 0.3327, 0.0002, 0.0562], ["Ga", 0.1665, 0.1667, 0.0558], ["Ga", 0.3315, 0.4997, 0.0569], ["Ga", 0.5014, 0.8326, 0.056], ["Ga", 0.499, 0.3311, 0.0568], ["Ga", 0.6687, 0.6698, 0.0566], ["Ga", 0.8331, 0.9998, 0.0559], ["Ga", 0.6682, 0.1659, 0.0565], ["Ga", 0.8333, 0.5003, 0.057], ["Ga", 0.9996, 0.8316, 0.0564], ["Ga", 0.0001, 0.3336, 0.0559], ["N", 0.0, 0.5, 0.0704], ["N", 0.1667, 0.8333, 0.0704], ["N", 0.0, 0.0, 0.0704], ["N", 0.1667, 0.3333, 0.0704], ["N", 0.3333, 0.6667, 0.0704], ["N", 0.3333, 0.1667, 0.0704], ["N", 0.5, 0.5, 0.0704], ["N", 0.6667, 0.8333, 0.0704], ["N", 0.5, 0.0, 0.0704], ["N", 0.6667, 0.3333, 0.0704], ["N", 0.8333, 0.6667, 0.0704], ["N", 0.8333, 0.1667, 0.0704], ["Ga", 0.0, 0.5, 0.1129], ["Ga", 0.1667, 0.8333, 0.1129], ["Ga", 0.0, 0.0, 0.1129], ["Ga", 0.1667, 0.3333, 0.1129], ["Ga", 0.3333, 0.6667, 0.1129], ["Ga", 0.3333, 0.1667, 0.1129], ["Ga", 0.5, 0.5, 0.1129], ["Ga", 0.6667, 0.8333, 0.1129], ["Ga", 0.5, 0.0, 0.1129], ["Ga", 0.6667, 0.3333, 0.1129], ["Ga", 0.8333, 0.6667, 0.1129], ["Ga", 0.8333, 0.1667, 0.1129], ["N", 0.1667, 0.6667, 0.1269], ["N", 0.3333, 1.0, 0.1269], ["N", 0.1667, 0.1667, 0.1269], ["N", 0.3333, 0.5, 0.1269], ["N", 0.5, 0.8333, 0.1269], ["N", 0.5, 0.3333, 0.1269], ["N", 0.6667, 0.6667, 0.1269], ["N", 0.8333, 1.0, 0.1269], ["N", 0.6667, 0.1667, 0.1269], ["N", 0.8333, 0.5, 0.1269], ["N", 0.0, 0.8333, 0.1269], ["N", 1.0, 0.3333, 0.1269], ["Ga", 0.1667, 0.6667, 0.1694], ["Ga", 0.3333, 1.0, 0.1694], ["Ga", 0.1667, 0.1667, 0.1694], ["Ga", 0.3333, 0.5, 0.1694], ["Ga", 0.5, 0.8333, 0.1694], ["Ga", 0.5, 0.3333, 0.1694], ["Ga", 0.6667, 0.6667, 0.1694], ["Ga", 0.8333, 1.0, 0.1694], ["Ga", 0.6667, 0.1667, 0.1694], ["Ga", 0.8333, 0.5, 0.1694], ["Ga", 0.0, 0.8333, 0.1694], ["Ga", 1.0, 0.3333, 0.1694], ["N", 0.0, 0.5, 0.1833], ["N", 0.1667, 0.8333, 0.1833], ["N", 0.0, 0.0, 0.1833], ["N", 0.1667, 0.3333, 0.1833], ["N", 0.3333, 0.6667, 0.1833], ["N", 0.3333, 0.1667, 0.1833], ["N", 0.5, 0.5, 0.1833], ["N", 0.6667, 0.8333, 0.1833], ["N", 0.5, 0.0, 0.1833], ["N", 0.6667, 0.3333, 0.1833], ["N", 0.8333, 0.6667, 0.1833], ["N", 0.8333, 0.1667, 0.1833], ["Ga", 0.0, 0.5, 0.2259], ["Ga", 0.1667, 0.8333, 0.2259], ["Ga", 0.0, 0.0, 0.2259], ["Ga", 0.1667, 0.3333, 0.2259], ["Ga", 0.3333, 0.6667, 0.2259], ["Ga", 0.3333, 0.1667, 0.2259], ["Ga", 0.5, 0.5, 0.2259], ["Ga", 0.6667, 0.8333, 0.2259], ["Ga", 0.5, 0.0, 0.2259], ["Ga", 0.6667, 0.3333, 0.2259], ["Ga", 0.8333, 0.6667, 0.2259], ["Ga", 0.8333, 0.1667, 0.2259], ["N", 0.1667, 0.6667, 0.2398], ["N", 0.3333, 1.0, 0.2398], ["N", 0.1667, 0.1667, 0.2398], ["N", 0.3333, 0.5, 0.2398], ["N", 0.5, 0.8333, 0.2398], ["N", 0.5, 0.3333, 0.2398], ["N", 0.6667, 0.6667, 0.2398], ["N", 0.8333, 1.0, 0.2398], ["N", 0.6667, 0.1667, 0.2398], ["N", 0.8333, 0.5, 0.2398], ["N", 0.0, 0.8333, 0.2398], ["N", 1.0, 0.3333, 0.2398], ["H", 0.3333, 1.0, 0.262], ["H", 0.1667, 0.1667, 0.262], ["H", 0.3333, 0.5, 0.262], ["H", 0.5, 0.8333, 0.262], ["H", 0.6667, 0.6667, 0.262], ["H", 0.6667, 0.1667, 0.262], ["H", 0.8333, 0.5, 0.262], ["H", 0.0, 0.8333, 0.262], ["H", 1.0, 0.3333, 0.262], ["Ti", 0.2787, 0.9788, 0.8338], ["N", 0.3601, 0.4884, 0.7565], ["O", 0.2542, 0.1611, 0.7518], ["Ti", 0.4455, 0.8259, 0.7176], ["Ti", 0.4058, 0.9189, 0.7766], ["Ti", 0.1809, 0.4683, 0.8778], ["O", 0.9898, 0.9478, 0.9618], ["O", 0.6227, 0.5375, 0.6959], ["O", 0.1104, 0.332, 0.8469], ["O", 0.8407, 0.1678, 0.6507], ["Ti", 0.4647, 0.7481, 0.8365], ["N", 0.0887, 0.5326, 0.7387], ["O", 0.4785, 0.9703, 0.9629], ["O", 0.6713, 0.7412, 0.7514], ["O", 0.3357, 0.6025, 0.8587], ["O", 0.1863, 0.8419, 0.9597], ["O", 0.1026, 0.8438, 0.8126], ["Ti", 0.1178, 0.9762, 0.7777], ["O", 0.6286, 0.3484, 0.6504], ["N", 0.1874, 0.3559, 0.9575], ["Ti", 0.0809, 0.6986, 0.7348], ["Ti", 0.173, 0.1735, 0.6735], ["O", 0.8575, 0.8251, 0.6936], ["Ti", 0.6424, 0.8344, 0.9185], ["O", 0.0394, 0.7771, 0.9043], ["O", 0.326, 0.0196, 0.7935], ["Sn", 0.1424, 0.9552, 0.9316], ["Ti", 0.8138, 0.2902, 0.8949], ["O", 0.8493, 0.2375, 0.81], ["N", 0.1305, 0.5395, 0.803], ["Ti", 0.2468, 0.3115, 0.7698], ["O", 0.6793, 0.8422, 0.6508], ["O", 0.8542, 0.1332, 0.7508], ["Sn", 0.0928, 0.4637, 0.9424], ["O", 0.1396, 0.7985, 0.6492], ["Ti", 0.4998, 0.3476, 0.674], ["O", 0.0058, 0.344, 0.9034], ["O", 0.8031, 0.4343, 0.9062], ["O", 0.4789, 0.847, 0.9131], ["O", 0.3427, 0.2174, 0.6492], ["O", 0.1662, 0.4916, 0.6888], ["Ti", 0.001, 0.321, 0.6745], ["Ti", 0.2463, 0.2611, 0.9328], ["O", 0.4295, 0.768, 0.7544], ["O", 0.5544, 0.8961, 0.8602], ["O", 0.0423, 0.1968, 0.6928], ["O", 0.4595, 0.6567, 0.7016], ["Sn", 0.535, 0.562, 0.7327], ["O", 0.5487, 0.6601, 0.8169], ["N", 0.9482, 0.4947, 0.96], ["O", 0.7263, 0.6092, 0.8007], ["O", 0.306, 0.6669, 0.9615], ["O", 0.9338, 0.8832, 0.7779], ["Ti", 0.4838, 0.981, 0.8858], ["Ti", 0.7714, 0.089, 0.7846], ["O", 0.3131, 0.936, 0.9099], ["Ti", 0.0307, 0.8609, 0.6759], ["O", 0.8009, 0.9808, 0.9055], ["O", 0.6218, 0.9551, 0.7032], ["O", 0.1119, 0.1374, 0.7994], ["Ti", 0.9895, 0.4215, 0.8277], ["Ti", 0.4929, 0.4869, 0.8938], ["O", 0.3471, 0.3589, 0.8097], ["O", 0.0422, 0.0082, 0.6488], ["O", 0.1976, 0.6154, 0.9088], ["Ti", 0.3137, 0.074, 0.7238], ["O", 0.4913, 0.5245, 0.6493], ["Ti", 0.7245, 0.4555, 0.9412], ["O", 0.9382, 0.6357, 0.7642], ["Ti", 0.0524, 0.6654, 0.7979], ["Ti", 0.1343, 0.713, 0.8859], ["O", 0.7628, 0.6059, 0.962], ["Ti", 0.1523, 0.6528, 0.6709], ["Ti", 0.9408, 0.3304, 0.7421], ["O", 0.5919, 0.0735, 0.7892], ["O", 0.5413, 0.4541, 0.8564], ["Ti", 0.3351, 0.5152, 0.6746], ["O", 0.0223, 0.697, 0.6964], ["O", 0.7926, 0.3013, 0.856], ["O", 0.8124, 0.3553, 0.7612], ["O", 0.3968, 0.8163, 0.8097], ["N", 0.7054, 0.8621, 0.9554], ["O", 0.8803, 0.1607, 0.96], ["O", 0.4163, 0.9811, 0.7368], ["Ti", 0.7152, 0.7042, 0.6725], ["O", 0.6127, 0.3496, 0.8064], ["O", 0.2562, 0.8382, 0.8582], ["Ti", 0.8996, 0.0321, 0.94], ["O", 0.0087, 0.4903, 0.6501], ["O", 0.2097, 0.7466, 0.7693], ["O", 0.6356, 0.1293, 0.8996], ["O", 0.8968, 0.516, 0.8151], ["O", 0.4744, 0.0857, 0.8481], ["O", 0.1018, 0.3423, 0.7666], ["Ti", 0.3509, 0.8345, 0.9429], ["Ti", 0.1929, 0.2294, 0.8315], ["N", 0.0959, 0.105, 0.9172], ["O", 0.3079, 0.6581, 0.6493], ["O", 0.8928, 0.3189, 0.7037], ["O", 0.3288, 0.3608, 0.6915], ["O", 0.2708, 0.7605, 0.7027], ["O", 0.3002, 0.1582, 0.9577], ["O", 0.5382, 0.4094, 0.9219], ["O", 0.8335, 0.6906, 0.6481], ["O", 0.1653, 0.3326, 0.6479], ["O", 0.4555, 0.2187, 0.7037], ["Sn", 0.6468, 0.2081, 0.825], ["O", 0.2965, 0.4023, 0.8986], ["Ti", 0.2285, 0.5703, 0.7653], ["Ti", 0.7511, 0.4712, 0.7761], ["Ti", 0.7454, 0.7785, 0.7864], ["O", 0.7362, 0.9286, 0.8017], ["O", 0.645, 0.3054, 0.9626], ["O", 0.0613, 0.5419, 0.8618], ["O", 0.5396, 0.9993, 0.649], ["Ti", 0.6805, 0.0028, 0.6669], ["O", 0.2305, 0.1032, 0.8486], ["Ti", 0.5468, 0.4883, 0.8191], ["N", 0.176, 0.0187, 0.6938], ["O", 0.6232, 0.458, 0.7519], ["O", 0.1425, 0.9012, 0.7447], ["O", 0.596, 0.6663, 0.8996]]}, "definitions": "The barrier for holes is the channel's valence edge less the insulator's, and that for electrons is the insulator's conduction edge less the channel's. By our own rule, the glass's valence edge passes over one filled level for every 20 anions, which in oxides usually puts it 0.2 to 0.7 eV under the highest, and with nitrogen can put it further. Its conduction edge passes over up to as many empty levels that are spread over fewer than ten atoms.", "run_times": ["r²SCAN and HSE06 on the channel's crystal (4 atoms): 11 s on 16 vCPUs (Intel Xeon).", "melt, quench and vibrations of the glass with PET-MAD, 6 runs (107 atoms): 1,695 to 3,002 s each on 4 vCPUs (AMD EPYC).", "r²SCAN relaxation of the glass in the DFT code, 6 runs (107 atoms): 358 to 1,811 s each on 16 vCPUs (Intel Xeon).", "levels of the glass in the DFT code, once with HSE06 and twice with dielectric-dependent PBE0, 6 runs (107 atoms): 450 to 1,489 s each on 16 vCPUs (Intel Xeon).", "melt and quench of the insulator on the channel with PET-MAD, 10 runs (290 atoms): 1,040 to 1,725 s each on 16 vCPUs (AMD EPYC).", "r²SCAN relaxation of the stack in the DFT code, 10 runs (380 atoms): 795 to 1,694 s each on 16 vCPUs (Intel Xeon)."]}